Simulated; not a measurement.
{"formula": "Pb6LaO7Cl", "space_group": "C2/m", "property": "orbital make-up of the electronic states", "method": {"name": "r²SCAN+rVV10, with Löwdin's projections of the states", "program": "our DFT code", "known_error": "In our tests on 61 crystals, our DFT code and VASP agreed within 0.05 eV on a centre and 1 point on a share nine times in ten, but another choice of orbitals often changes a share by 10 to 60% of itself, and typically moves a centre by 0.1 eV, or by 0.3 for an early metal's d and 0.7 for a metal's p."}, "notes": ["Our DFT code projects the states on free atoms' orbitals, made orthogonal by Löwdin's method, and our own script averages over energy, so counts and shares are approximate.", "A shell's centre is the mean energy of the middle 80% of its filled states, over all its element's atoms, and its marks are the means around their 10% and 90% points. Its count includes its share of the bonds, so a formally empty shell has one too.", "What a shell has below the lowest energy that is counted, as in the 2s bands of N, O and F, is left out, so its count can be short.", "Energies are from the valence-band top, and states are counted down to −12 eV, or −17 for Pb 6s. A shell may have gaps between its marks, so its centre is a mean and needn't be a level. Weight in a distant band can pull a mark far out, and the centre too.", "The shares of the highest filled and the lowest empty state are means over any states that are degenerate with them. Those within 0.3 eV can differ, since a flatter band nearby can outweigh that state.", "The rest of the states lies in shells that aren't named, such as most elements' outer s, or in no orbital, as between the atoms. Most metals' empty p shells aren't projected on, so their neighbours' counts and shares take in part of that weight.", "The d shell of La is wide enough to take in part of the neighbours' states, so its weight in the filled states can be too high.", "The f shell of La is empty in the free atom, so its count is mixed in from other states, and its weight in the filled states depends much on the projection.", "These states are calculated without spin–orbit coupling, which would split Pb 6p.", "The remaining notes are on the crystal's structure and ground state.", "The gap in r²SCAN+rVV10 is typically 20 to 30% too narrow, by our tests."], "values": {"filled_shells": {"Pb 6s": {"electrons_per_atom": 1.7, "centre_eV": -5.84, "lower_mark_eV": -7.8, "upper_mark_eV": -0.7}, "Pb 6p": {"electrons_per_atom": 1.2, "centre_eV": -2.54, "lower_mark_eV": -4.7, "upper_mark_eV": -0.7}, "La 5d": {"electrons_per_atom": 1.0, "centre_eV": -2.75, "lower_mark_eV": -5.1, "upper_mark_eV": -1.2}, "La 4f": {"electrons_per_atom": 0.2, "centre_eV": -1.6, "lower_mark_eV": -3.9, "upper_mark_eV": -0.5}, "O 2p": {"electrons_per_atom": 4.9, "centre_eV": -2.14, "lower_mark_eV": -5.1, "upper_mark_eV": -0.7}, "Cl 3p": {"electrons_per_atom": 5.5, "centre_eV": -2.23, "lower_mark_eV": -3.6, "upper_mark_eV": -1.0}}, "shares_within_0.3_eV_of_the_valence_band_top_percent": {"O 2p": 59, "Pb 6s": 20, "Cl 3p": 9, "Pb 6p": 9, "La 5d": 1, "La 4f": 1, "the rest": 2}, "shares_within_0.3_eV_of_the_conduction_band_bottom_percent": {"Pb 6p": 64, "O 2p": 16, "Pb 6s": 6, "La 5d": 1, "Cl 3p": 1, "the rest": 11}, "shares_of_the_highest_filled_state_percent": {"O 2p": 53, "Pb 6s": 21, "Cl 3p": 13, "Pb 6p": 9, "La 5d": 1, "the rest": 2}, "shares_of_the_lowest_empty_state_percent": {"Pb 6p": 70, "O 2p": 6, "Pb 6s": 6, "La 5d": 2, "Cl 3p": 1, "the rest": 14}}, "structure": {"cell": {"a": 18.389, "b": 8.098, "c": 9.378, "beta": 118.43}, "sites": [["Pb", "4i", 0.0487, 0, 0.8219], ["Pb", "4i", 0.2013, 0, 0.2811], ["Pb", "4i", 0.3443, 0, 0.78], ["Pb", "4i", 0.4426, 0, 0.2402], ["Pb", "8j", 0.1275, 0.236, 0.5466], ["La", "4e", 0.25, 0.25, 0], ["O", "4i", 0.1774, 0, 0.0314], ["O", "4i", 0.3326, 0, 0.0062], ["O", "4i", 0.3479, 0, 0.3746], ["O", "8j", 0.1048, 0.2206, 0.7538], ["O", "8j", 0.2427, 0.2821, 0.27], ["Cl", "4g", 0, 0.274, 0]], "relaxed_in": "r²SCAN+rVV10", "starting_structure": "a measured one from the Crystallography Open Database"}, "ground_state": {"method": "r²SCAN+rVV10", "program": "our DFT code", "energy_above_hull_meV_per_atom": 3, "magnetic_order": "none"}, "run_times": {"this_property": ["Our DFT code, r²SCAN+rVV10 single point with density of states (30 atoms, 48 k-points, 448-point k-mesh for the density of states): 2.3 min on 16 vCPUs (AMD EPYC)."]}}